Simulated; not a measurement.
{"formula": "In7Cl9", "space_group": "Pa-3", "property": "refractive index and optical absorption", "method": {"name": "r²SCAN+rVV10 by independent particles, moved to HSE06's gap, without excitons, local fields, phonons or spin–orbit coupling", "program": "dft", "known_error": "In our tests on 54 crystals with direct gaps over 1.2 eV, it missed the refractive index measured below the gap by 3% on average, while Abbe numbers were about a quarter too high, and absorption near the edge was often only half the measured."}, "notes": ["The onsets share the error of HSE06's gap. In our tests on 31 oxides and halides of Zn, Cd, Ga, In, Ge, Sn or Sb, HSE06's gap was nearly always narrower than the measured one, by 0.55 eV on average.", "The remaining notes are on the crystal's structure and ground state.", "The gap of a halide in r²SCAN+rVV10 is typically 25 to 35% too narrow, by our tests."], "caution": "Some of these results are doubtful; see the notes after them.", "values": {"refractive_index_at_long_wavelengths": 2.27, "electronic_permittivity": 5.14, "refractive_index_at_589_nm": 2.42, "abbe_number": null, "onset_of_direct_absorption_at_1_per_μm_eV": 3.05, "onset_above_band_gap_eV": 0.34, "onset_of_direct_absorption_at_10_per_μm_eV": 3.27, "direct_absorption_at_589_nm_per_μm": 0, "efficiency_of_an_ideal_solar_cell_0.5_μm_thick_by_direct_absorption_percent": 3.7}, "structure": {"cell": {"a": 12.049}, "sites": [["In", "4a", 0, 0, 0], ["In", "24d", 0.0712, 0.1737, 0.6817], ["Cl", "4b", 0.5, 0.5, 0.5], ["Cl", "8c", 0.3332, 0.3332, 0.3332], ["Cl", "24d", 0.0457, 0.5515, 0.3016]], "relaxed_in": "r²SCAN+rVV10", "starting_structure": "a calculated one from the Materials Project"}, "ground_state": {"method": "r²SCAN+rVV10", "program": "dft", "energy_above_hull_meV_per_atom": 0, "magnetic_order": "none"}, "notes_on_the_results": {"notes": ["Every transition is moved up by 0.52 eV, which makes the least direct gap 2.71 eV, as in HSE06. That is also its band gap.", "The transition across r²SCAN+rVV10's least direct gap, at Γ, is forbidden or nearly so: its Kane energy 2|p|²/m is under 0.01 eV. The first transition at that point whose mean Kane energy is 1 eV or more lies 0.41 eV higher.", "Direct absorption that is under 1 per μm, but can still matter in a thick piece, begins at the least direct gap of 2.71 eV.", "Up to 10 eV, the mean ε₂, smoothed by 0.1 eV, has peaks of 7.0 at 4.0 eV, 5.7 at 4.8 eV and 7.3 at 6.1 eV.", "The index rises by 0.1482 from 656 to 486 nm, for an Abbe number of 9.6, which doesn't count, since the crystal absorbs at or near those wavelengths.", "Sunlight (AM1.5G) offers 3.9 mA/cm² above the band gap of 2.71 eV, of which a film 500 nm thick on a mirror, with no reflection at its front, absorbs 1.7. With only the radiative loss of a perfect absorber with that gap, a film's efficiency would be 3.7%."]}, "run_times": {"this_property": ["HSE06 single point (64 atoms, 4 k-points): 34 s on 32 vCPUs (AMD EPYC).", "r²SCAN+rVV10 single point with independent-particle optics (64 atoms, 3×3×3 k-mesh, 618 bands, k·p interpolation between the k-points): 2.0 min on 16 vCPUs (Intel Xeon).", "r²SCAN+rVV10 single point with independent-particle optics (64 atoms, 3×3×3 k-mesh, 1 k-point for the optics, 114 empty bands): 37 s on 16 vCPUs (AMD EPYC).", "Together these used 60 vCPU-minutes."]}}